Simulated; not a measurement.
{"formula": "VCu5Zn4", "space_group": "P4/mmm", "property": "plasma frequency and Fermi velocity", "method": {"name": "r²SCAN", "program": "Our DFT code and BoltzTraP2 26.3.1", "known_error": "In our tests on 28 metals, its plasma frequencies missed the measured ones by 13% in the median and were mostly too high, most of all in the magnets Fe and FeSn, at 1.7 and 2.6 times the measured."}, "notes": ["BoltzTraP2 interpolated the bands from 1377 irreducible k-points. The sums over the Fermi surface are at 300 K, without spin–orbit coupling. The plasma frequency is Drude's, unscreened. All electrons are taken to have one mean free path λ, which isn't calculated. Correlations that make electrons heavier are left out.", "These are the figures of the magnetic order that is given, and can change much with that order.", "The remaining notes are on the crystal's structure and ground state.", "r²SCAN can give a metal moments that are too large, or that the real one lacks, and can choose the wrong order."], "structure": {"cell": {"a": 2.762, "c": 16.461}, "sites": [["V", "1a", 0, 0, 0], ["Cu", "1d", 0.5, 0.5, 0.5], ["Cu", "2h", 0.5, 0.5, 0.1066], ["Cu", "2h", 0.5, 0.5, 0.3032], ["Zn", "2g", 0, 0, 0.2037], ["Zn", "2g", 0, 0, 0.4019]], "relaxed_in": "r²SCAN", "starting_structure": "a calculated one from the Alexandria database"}, "values": {"plasma_frequency_eV": 6.06, "rms_fermi_velocity_1e5_m_per_s": 8.15, "resistivity_times_mean_free_path_1e-16_ohm_m2": 11.7, "lowest_plasma_frequency_eV": 3.62, "highest_plasma_frequency_eV": 6.96, "resistivity_times_mean_free_path_along_best_axis_1e-16_ohm_m2": 8.97, "resistivity_times_mean_free_path_along_worst_axis_1e-16_ohm_m2": 30.6}, "ground_state": {"method": "r²SCAN", "program": "our DFT code", "energy_above_hull_meV_per_atom": 32, "magnetic_order": "antiferromagnetic"}, "repeats": [{"of": "a sum over the Fermi surface", "report": ["Fermi surface at 300 K, on the structure that our DFT code relaxed, by BoltzTraP2 on VASP's bands in r²SCAN without spin–orbit coupling.", "The plasma frequency is 7.01 eV in the ab plane and 3.71 along c, with a root mean square of 6.11. The root-mean-square velocity is 8.18 × 10⁵ m/s. On its own k-mesh and at 300 K, this sum has 0.27 states per eV and atom at the Fermi level.", "With one mean free path for all electrons, the resistivity times that path is 8.94 × 10⁻¹⁶ Ω m² in the ab plane and 29.3 along c, with a harmonic mean of 11.6.", "Each run chooses its own uniform k-mesh, which here has 36,000 points, so part of any difference from another run may be the mesh's."], "run_times": {"this_calculation": ["BoltzTraP2, band interpolation and Boltzmann transport, 6 runs (20 atoms, 24 bands): from 12 s (44 irreducible k-points) to 79 s (2,736 irreducible k-points) on 4 vCPUs, summing to 3.4 min."]}}], "notes_on_the_results": {"notes": ["The plasma frequency is 6.96 eV in the ab plane and 3.62 along c, with a root mean square of 6.06. On their own k-mesh, these sums have 0.27 states per eV and atom at the Fermi level.", "The resistivity times λ is 8.97 × 10⁻¹⁶ Ω m² in the ab plane and 30.6 along c, with a harmonic mean of 11.7."]}, "run_times": {"this_property": ["Our DFT code, r²SCAN single point with band energies, 18 runs (20 atoms, 324 k-points, spin-polarised): from 38 s (bands at 44 k-points) to 2.1 min (bands at 275 k-points) on 16 vCPUs, summing to 22 min.", "BoltzTraP2, band interpolation and Boltzmann transport, 5 runs (20 atoms, 24 bands): from 19 s (98 irreducible k-points) to 53 s (1,377 irreducible k-points) on 4 vCPUs (AMD EPYC), summing to 2.6 min.", "Together these used 6.1 vCPU-hours."]}}